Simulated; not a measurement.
{"formula": "RbLaNb2O7", "space_group": "P4/mmm", "property": "relaxed structure and formation energy", "method": {"name": "r²SCAN", "program": "dft", "known_error": "On oxides and halides in our tests, it missed measured formation enthalpies by 0.07 eV per atom and volumes by 1% on average. Its competing phases and elements may have used any of our builds. Put on one zero, their energies agreed within 0.13 meV per atom in nine of ten, but about one magnetic run in fifty ended in another state."}, "notes": ["A learned potential took the relaxation's first steps, and DFT finished it. No distortion of lower symmetry was looked for, except any that an order of spins or orbitals brings, so the crystal may be unstable against one.", "The hull is built from a list of measured and predicted phases of these elements, in the same method. Most of those were relaxed by a learned potential and then loosely by DFT, which in a few left the potential's cell as it was.", "In our tests the cohesive energies of 22 transition metals missed by 0.4 eV per atom on average, and a compound carries its elements' errors in proportion.", "A label such as O1 counts that element's sites, in the structure's order.", "The formation energy is relative to bcc Rb, double hcp La, bcc Nb and O₂ molecules.", "The gap in r²SCAN is typically 20 to 30% too narrow, by our tests."], "structure": {"cell": {"a": 3.881, "c": 11.188}, "sites": [["Rb", "1a", 0, 0, 0], ["La", "1b", 0, 0, 0.5], ["Nb", "2h", 0.5, 0.5, 0.2949], ["O", "1d", 0.5, 0.5, 0.5], ["O", "2h", 0.5, 0.5, 0.1364], ["O", "4i", 0, 0.5, 0.3336]], "relaxed_in": "r²SCAN", "before_relaxation": {"source": "a calculated one from the Alexandria database", "space_group": "P4/mmm", "cell": {"a": 3.931, "c": 11.364}, "sites": [["Rb", "1a", 0, 0, 0], ["La", "1b", 0, 0, 0.5], ["Nb", "2h", 0.5, 0.5, 0.2972], ["O", "1d", 0.5, 0.5, 0.5], ["O", "2h", 0.5, 0.5, 0.1381], ["O", "4i", 0, 0.5, 0.3361]]}}, "values": {"formation_energy_eV_per_atom": -3.088, "energy_above_hull_meV_per_atom": 20, "cohesive_energy_eV_per_atom": 6.49, "band_gap_eV": 2.08, "gap_is_direct": false, "least_direct_gap_eV": 2.32, "density_g_per_cm3": 5.15, "volume_Å3_per_atom": 15.32, "magnetic_order": "none", "dimensions_of_bonding": 3, "is_polar": false, "nearest_neighbours_Å": {"Nb–O": 1.77, "La–O": 2.69, "Rb–O": 3.14}, "neighbours": {"Rb": "8 O at 3.14 Å [distorted RbO₈ cube]", "La": "12 O (8 at 2.69 and 4 at 2.74 Å) [LaO₁₂ cuboctahedron]", "Nb": "6 O (1 at 1.77, 4 at 1.99 and 1 at 2.29 Å) [NbO₆ octahedron, uneven bonds, angles 77 to 103°]", "O1": "2 Nb at 2.29 Å (180° apart) and 4 La at 2.74 Å", "O2": "1 Nb at 1.77 Å and 4 Rb at 3.14 Å", "O3": "2 Nb at 1.99 Å (155° apart) and 2 La at 2.69 Å"}, "shortest_distances_of_other_pairs_Å": {"La–Nb": 3.58, "Rb–Rb": 3.88, "La–La": 3.88, "Nb–Nb": 3.88}, "lowest_mixture_of_other_formulas": [{"formula": "LaNbO4", "space_group": "C2/c", "share_of_atoms": 0.545, "formation_energy_eV_per_atom": -3.424, "structure_is_from": "the Materials Project"}, {"formula": "RbNbO3", "space_group": "P-1", "share_of_atoms": 0.455, "formation_energy_eV_per_atom": -2.728, "structure_is_from": "the Materials Project"}], "energy_above_that_mixture_meV_per_atom": 20}, "notes_on_the_results": {"notes": ["Through its 12 O, La shares faces with 4 La and 8 Nb, and corners with 4 La. Through its 6 O, Nb shares faces with 4 La, and corners with 5 Nb (Nb–O–Nb 155 to 180°). That count leaves out Rb.", "Another structure of this formula, one from the Materials Project in space group Imma, lies 9 meV per atom below the crystal. That structure has a formation energy of −3.097 eV per atom and 15.3 Å³ per atom, and is listed with 22 atoms in its primitive cell. On its own mesh of k-points, that structure's gap is 2.4 eV in r²SCAN. The Materials Project or the COD lists a sample in that space group.", "No moments survive from a start with parallel spins.", "The band gap is indirect, from M to Γ. The least direct gap lies at Γ."]}, "run_times": {"relaxation_and_ground_state": ["The learned potential PET-MAD, first guess at the structure, which DFT may not use (11 atoms): 14 s on 4 vCPUs (AMD EPYC).", "r²SCAN single point, 2 runs (11 atoms): 8 s (50 k-points, spin-polarised) and 8 s (256 k-points) on 4 vCPUs (AMD EPYC).", "r²SCAN relaxation (11 atoms, 50 k-points, 6 steps): 7 s on 4 vCPUs (AMD EPYC).", "r²SCAN single point with band energies, 2 runs (11 atoms, 50 k-points): 4 s (bands at 17 k-points) and 6 s (bands at 61 k-points) on 4 vCPUs (AMD EPYC).", "Together these used 3.1 vCPU-minutes."]}}